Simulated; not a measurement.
{"formula": "HfZr5Zn4", "space_group": "P4/mmm", "property": "Bader charges", "method": {"name": "r²SCAN, with Bader's analysis of the density", "program": "our DFT code", "known_error": "In our tests on over 100 crystals, our DFT code's and VASP's mean charges of an element differed by 0.01 e in the median, and by about 0.3 e at most, in perchlorates, where our DFT code's match a calculation with all the electrons."}, "notes": ["Sites are numbered by element in the order of the structure's list, and are given only where an element's atoms differ by 0.05 e or more.", "A Bader charge is not an oxidation state: in a salt it's usually smaller, and in an alloy it also counts how the atoms share the space.", "Our own script averages the atoms' charges, and gives any maximum of the density on a bond between two like atoms of a non-metal or metalloid to those atoms.", "Electrons between the atoms, as in an electride, count as an atom's unless the density has a maximum there.", "The values leave out spin–orbit coupling."], "structure": {"cell": {"a": 3.293, "c": 17.824}, "sites": [["Hf", "1a", 0, 0, 0], ["Zr", "1d", 0.5, 0.5, 0.5], ["Zr", "2h", 0.5, 0.5, 0.118], ["Zr", "2h", 0.5, 0.5, 0.3103], ["Zn", "2g", 0, 0, 0.2155], ["Zn", "2g", 0, 0, 0.4055]], "relaxed_in": "r²SCAN", "starting_structure": "a calculated one from the Alexandria database"}, "values": {"mean_charges_e": {"Hf": 0.02, "Zr": 0.88, "Zn": -1.11}, "charges_of_unlike_sites_e": {"Zr1": 1.1, "Zr2": 0.56, "Zr3": 1.1}, "mean_basin_volumes_Å3": {"Hf": 22.8, "Zr": 18.1, "Zn": 20.1}}, "ground_state": {"method": "r²SCAN", "program": "our DFT code", "energy_above_hull_meV_per_atom": 19, "magnetic_order": "none"}, "run_times": {"this_property": ["Our DFT code, r²SCAN single point with Bader charges (10 atoms, 484 k-points): 34 s on 4 vCPUs (AMD EPYC)."]}}